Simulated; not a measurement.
{"formula": "AcAgS2", "space_group": "P2_1/c", "property": "relaxed structure and formation energy", "method": {"name": "r²SCAN", "program": "dft", "known_error": "On compounds other than oxides and halides in our tests, it missed measured formation enthalpies by 0.06 eV per atom and volumes by 1.6% on average."}, "notes": ["A learned potential took the relaxation's first steps, and DFT finished it. No distortion of lower symmetry was looked for, except any that an order of spins or orbitals brings, so the crystal may be unstable against one.", "The values with spin–orbit coupling rest on a further run, with no atom moved. All the others leave it out.", "The hull is built from a list of measured and predicted phases of these elements, in the same method. Most of those were relaxed by a learned potential and then loosely by DFT, which in a few left the potential's cell as it was.", "In our tests the cohesive energies of 22 transition metals missed by 0.4 eV per atom on average, and a compound carries its elements' errors in proportion.", "A label such as S1 counts that element's sites, in the structure's order.", "The formation energy is relative to fcc Ag, fcc Ac and orthorhombic S₈.", "Actinium has no stable isotope, so this crystal is radioactive.", "r²SCAN puts Cu's and Ag's filled d levels too high, so such a compound's gap is typically 0.6 to 1.1 eV too narrow, and can close."], "structure": {"cell": {"a": 7.141, "b": 7.565, "c": 7.406, "beta": 101.35}, "sites": [["Ag", "4e", 0.1635, 0.098, 0.1306], ["Ac", "4e", 0.2991, 0.5559, 0.1963], ["S", "4e", 0.0719, 0.6461, 0.8141], ["S", "4e", 0.422, 0.2345, 0.9921]], "relaxed_in": "r²SCAN", "before_relaxation": {"source": "a calculated one from the Alexandria database", "space_group": "P2_1/c", "cell": {"a": 7.151, "b": 7.558, "c": 7.428, "beta": 101.05}, "sites": [["Ag", "4e", 0.1702, 0.0958, 0.1395], ["Ac", "4e", 0.2981, 0.5554, 0.1973], ["S", "4e", 0.0721, 0.649, 0.8197], ["S", "4e", 0.4233, 0.2344, 0.9927]]}}, "values": {"formation_energy_eV_per_atom": -1.678, "energy_above_hull_meV_per_atom": 0, "cohesive_energy_eV_per_atom": 4.75, "band_gap_eV": 1.85, "gap_is_direct": false, "least_direct_gap_eV": 2.03, "density_g_per_cm3": 6.76, "volume_Å3_per_atom": 24.52, "magnetic_order": "none", "formation_energy_with_spin_orbit_eV_per_atom": -1.672, "band_gap_with_spin_orbit_eV": 1.84, "least_direct_gap_with_spin_orbit_eV": 2.02, "dimensions_of_bonding": 3, "is_polar": false, "nearest_neighbours_Å": {"Ag–S": 2.46, "Ac–S": 3.01}, "neighbours": {"Ag": "5 S (3 at 2.46 to 2.65 and 2 at 3.20 to 3.41 Å), 1 Ag at 3.10 Å and 1 Ac at 3.60 Å", "Ac": "7 S at 3.01 to 3.10 Å and 1 Ag at 3.60 Å", "S1": "2 Ag at 2.46 and 2.65 Å (152° apart) and 3 Ac (1 at 3.01 and 2 at 3.05 Å)", "S2": "2 Ag at 2.50 and 3.20 Å and 4 Ac at 3.05 to 3.10 Å"}, "lowest_mixture_of_other_formulas": [{"formula": "Ac2S3", "space_group": "Pnma", "share_of_atoms": 0.625, "formation_energy_eV_per_atom": -2.536, "structure_is_by_analogy": true}, {"formula": "Ag2S", "space_group": "Cmcm", "share_of_atoms": 0.375, "formation_energy_eV_per_atom": -0.125, "structure_is_from": "the Materials Project"}], "energy_above_that_mixture_meV_per_atom": -45}, "notes_on_the_results": {"notes": ["Through its 5 S, Ag shares a face with 1 Ac, edges with 3 Ag and 5 Ac, and corners with 2 Ag (Ag–S–Ag 152°) and 4 Ac. Through its 7 S, Ac shares a face with 1 Ag, edges with 5 Ag and 7 Ac, and corners with 4 Ag and 4 Ac.", "Learned potentials relaxed some other structures of this formula and put them higher, and DFT didn't calculate them. The nearest are in space groups P4_32_12, P4_12_12 and I4_1md, and are estimated to lie about 65, 65 and 145 meV per atom higher.", "The relaxed crystal is itself among the listed phases, one from Alexandria.", "No moments survive from a start with parallel spins.", "The band gap is indirect, from the zone-boundary point k = (0.5, 0, 0) to Γ. The least direct gap lies at a point near k = (0, 0.1, 0). Here k is in the reciprocal axes of the conventional cell."]}, "run_times": {"relaxation_and_ground_state": ["The learned potential PET-MAD, first guess at the structure, which DFT may not use (16 atoms): 8 s on 4 vCPUs (AMD EPYC).", "r²SCAN single point, 2 runs (16 atoms): 43 s (3×3×3 k-mesh) and 1.7 min (24 k-points, spin-polarised) on 4 vCPUs (Intel Xeon).", "r²SCAN single point (16 atoms, 96 k-points): 21 s on 16 vCPUs (Intel Xeon).", "r²SCAN relaxation (16 atoms, 24 k-points, 7 steps): 1.9 min on 16 vCPUs (Intel Xeon).", "r²SCAN single point with band energies, 2 runs (16 atoms, 24 k-points): 23 s (bands at 33 k-points) and 32 s (bands at 80 k-points) on 16 vCPUs (Intel Xeon).", "r²SCAN single point with band energies (16 atoms, 24 k-points, bands at 8 k-points): 37 s on 4 vCPUs (Intel Xeon).", "r²SCAN+SOC single point with band energies (16 atoms, 3×3×3 k-mesh, bands at 14 k-points): 3.0 min on 16 vCPUs (Intel Xeon).", "Together these used 1.8 vCPU-hours."]}}